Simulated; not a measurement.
{"formula": "NdNiO3", "space_group": "Pnma", "property": "magnetic ordering temperature, exchange couplings and magnons", "method": {"name": "r²SCAN linear response, with a classical Monte Carlo", "program": "Our DFT code and UppASD 6.0.2"}, "notes": ["The spins are turned slightly, with all the electrons free to relax, and the energy is mapped on E = −Σ J e·e over pairs of unit vectors, so a positive J favours parallel spins.", "The response leaves out the U with which the crystal was relaxed.", "The Curie–Weiss temperature is much rougher than an ordering temperature, and can have the wrong sign where couplings compete.", "A coupling's neighbours are the number of such pairs that an atom of its first site has, on average.", "The remaining notes are on the crystal's structure and ground state.", "Nd is calculated as trivalent, with its 4f electrons held in the core, so their moment and levels are left out. Its PAW file is pslibrary's, regenerated with an added f projector that was set by agreement with VASP.", "r²SCAN+U can choose the wrong magnetic order, or give one to a crystal that really has none."], "caution": "Some of these results are doubtful; see the notes after them.", "values": {"curie_temperature_without_4f_moments_K": 439, "mean_field_temperature_without_4f_moments_K": 707, "curie_weiss_temperature_without_4f_moments_K": 707, "model_keeps_the_order": true, "magnon_bandwidth_meV": 897, "spin_wave_stiffness_meV_Å2": 521, "exchange_stiffness_pJ_per_m": 3.7, "mean_spins_with_what_they_induce_μB": {"Ni": 1.0}, "chief_couplings": [{"pair": "Ni–Ni", "distance_Å": 3.82, "neighbours": 6, "J_meV": 37.5}, {"pair": "Ni–Ni", "distance_Å": 5.4, "neighbours": 12, "J_meV": -2.3}, {"pair": "Ni–Ni", "distance_Å": 7.64, "neighbours": 6, "J_meV": -2.7}]}, "structure": {"cell": {"a": 5.407, "b": 7.635, "c": 5.4}, "sites": [["Nd", "4c", 0.0398, 0.25, 0.4915], ["Ni", "4a", 0, 0, 0], ["O", "4c", 0.4905, 0.25, 0.5727], ["O", "8d", 0.2167, 0.5395, 0.7178]], "relaxed_in": "r²SCAN+U (U = 2.4 eV on Ni)", "starting_structure": "a measured one from the Crystallography Open Database"}, "ground_state": {"method": "r²SCAN+U", "program": "our DFT code", "energy_above_hull_meV_per_atom": 0, "magnetic_order_without_4f_moments": "ferromagnetic"}, "notes_on_the_results": {"notes": ["An oxide or a halide without a gap is often a false metal, whose couplings can be far from the real crystal's.", "In this calculation it is a metal. The 4f spins of Nd are left out, since those electrons are held in the core. So these results are for the other spins alone. In the real crystal the 4f spins couple to those, which can change the order, its temperature and its magnons, most where the other spins' own couplings are weak.", "All of one atom's couplings add up to: Ni +183 meV. The model fades them out between 12 and 24 Å, and each sum is of the faded ones, though the chief couplings are given whole.", "In the model this order is stable against every small turn, so no spiral, canting or other order lies lower.", "Moments this small change their size as they turn, which the model leaves out, so the temperatures may be wrong by a factor of two or more.", "The magnons are from linear spin-wave theory without anisotropy. The higher magnons would be broadened by the electrons' spin flips. The model holds these small moments at a fixed size, so its magnons may be far off.", "The response is on a k-mesh of 567 points, with a smearing of 0.1 eV.", "A metal's distant couplings converge slowly. In our test on 142 metals of up to 16 atoms, by the force theorem, a k-mesh 1.5 times as fine, with the couplings faded out by 36 Å, changed the mean-field temperature by a median 1%. It changed those stiffnesses and magnon speeds that we would give as values by a median 3%, and one in ten by over 14%, and it reversed the order's stability against small turns in 9 of the metals.", "The remaining notes are on the crystal's structure and ground state.", "The crystal comes out as a metal with its U, which suits insulators: a U favours moments, and an order of charges or orbitals that would open a gap can be missed."]}, "run_times": {"this_property": ["Our DFT code, r²SCAN single point (20 atoms, 72 k-points, spin-polarised, light settings): 34 s on 4 vCPUs (AMD EPYC).", "Our DFT code, r²SCAN single point with exchange couplings (20 atoms, 567 k-points, spin-polarised): 5.1 min on 16 vCPUs (Intel Xeon).", "UppASD, classical Heisenberg Monte Carlo temperature scan with the model's ground state and spin waves (4 spins and 2,040 couplings per cell, supercells of some thousands of spins): 3.3 min on 2 vCPUs (AMD EPYC).", "Together these used 90 vCPU-minutes."]}}